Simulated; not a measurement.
{"subject": "Diffusion of one Ni adatom on Cu(100) under 3% of biaxial compression", "series": ["Adatoms on Cu(100) under 3% of biaxial compression, in which the adatom changes", "Ni adatoms on Cu(100), under strain, in which the biaxial strain changes"], "substrate": "The cell has Cu₈₀ and one adatom, in 9.77 × 9.77 Å at 90°, and is 22.6 Å high. It was cut from the fcc crystal (a = 3.561 Å in r²SCAN+rVV10), with close-packed rows along x, and its lowest 32 atoms are held. The clean slab was relaxed in each semilocal method, also from one random shake, which found nothing lower by over 0.02 eV. No other reconstruction was tried, whatever the real face does.", "method": {"r²SCAN+rVV10": "Plane-wave PAW in the DFT code, with a cutoff of 510 eV (the middle of a smooth one), 3 × 3 k-points centred on Γ, Gaussian smearing of 0.15 eV extrapolated to zero, and a dipole correction. Spin is collinear, with a free moment. Each site and saddle is converged to 0.03 eV/Å on DFT's own forces, and each saddle's DFT curvature along its path is negative or nearly zero, unless a doubt says otherwise. Forces had an SCF tolerance of 1e-6 eV an atom, which is looser than the default. Each energy had the default, and the program's search for lower electronic states.", "PBEsol": "Converged in the same way at its own lattice constant (+0.1%), with a cutoff of 420 eV. Its points began at r²SCAN+rVV10's, and it had no search of its own for other sites or paths.", "RPBE": "Converged in the same way at its own lattice constant (+3.2%), with a cutoff of 420 eV. Its points began at r²SCAN+rVV10's, and it had no search of its own for other sites or paths.", "search": "The learned potential PET-OMat-S v1.0.0 and then PET-MAD-S v1.6.0, corrected to this case's 16 r²SCAN+rVV10 points, proposed the structures. From 3 unlike places it found 1 site and traced 1 path between sites, and 2 exchanges with one surface atom, of which DFT followed the lowest if it came within about 0.6 eV of the hops. Every energy here is DFT's, but which sites a saddle joins, and the stability of each point in other directions, rest on that corrected potential.", "left_out": "The energies have no zero-point or thermal part, and no spin–orbit coupling. The cell is neutral, and the surface has no defects but those named."}, "known_errors": ["No measurement on a strained, capped, alloyed or partly covered metal was compared. Against 87 measured barriers on flat faces, mostly of metals, r²SCAN+rVV10's median error is 26% (0.08 eV), more often too high than too low, which misses our mark of 20%. Between cases that share an adatom or a substrate and differ by over 0.1 eV, it has the right order in 169 of 186 pairs, with a mean error of 47% of the mean difference. The measurements have errors too, and those of different laboratories sometimes differ severalfold. On the 67 that all three have, the median errors are 25% in r²SCAN+rVV10, 26% in PBEsol and 19% in RPBE.", "Against 26 measured adsorption energies of metal atoms, nearly all on metals, r²SCAN+rVV10's median error is 26% (0.53 eV; always guessing the measured median gives 15%), and it binds too strongly in 21. That misses our mark of 10%.", "A harder search from other starts, begun on another potential, was made for 24 random cases of this sort. It changed none of 31 barriers by over 0.03 eV, and 2 more had a value in only one of the searches. Rearranged structures are only met by chance, and it met one over 0.1 eV below the usual search's lowest in 1 of those cases. In one its lowest site was 1.6 eV (20%) higher.", "In 15 random cases on flat metals, two more layers with a finer k-mesh and more vacuum changed barriers by a mean of 0.01 eV (2% of their mean size) and at most 0.03 eV, and adsorption energies by a mean of 0.04 eV (1% or less of their mean size) and at most 0.14 eV. In 1 case the larger cell gave no barrier. In one more the two cells' lowest sites were unlike structures, 2.8 eV apart.", "In 11 random cases on flat metals, a wider cell changed barriers by a mean of 0.01 eV (3% of their mean size) and at most 0.07 eV, and adsorption energies by a mean of 0.04 eV (1% of their mean size) and at most 0.11 eV. In one more the two cells' lowest sites were unlike structures, 1.1 eV apart."], "meanings": "An adsorption energy is from the clean slab and the free atom, and is negative where the atom binds. A barrier for hopping is the highest saddle on the lowest route that was found from the adatom's lowest site to a copy of it, less that site's energy. A structure counts as rearranged, and not as a site, if an atom of the slab has left its place, or if the adatom lies over 2 Å below where it would touch the slab from above (by covalent radii).", "energies_eV": {"barrier for hopping, in the easiest direction": {"r²SCAN+rVV10": 0.579, "PBEsol": 0.76, "RPBE": 0.669}, "adsorption energy": {"r²SCAN+rVV10": -3.387, "PBEsol": -4.052, "RPBE": -2.954}}, "not_found": ["The barrier for exchange with a surface atom isn't given in r²SCAN+rVV10, PBEsol and RPBE, as r²SCAN+rVV10's lowest route slides a whole endless row of the surface, which only so small a cell allows. That route's top lies 1.03, 1.05 and 0.85 eV above the site."], "agreement_between_methods": ["The barrier for hopping spans 0.181 eV among these 3 methods, or 27% of their mean size.", "The adsorption energy spans 1.098 eV among these 3 methods, or 32% of their mean size.", "They agree on the sign of each energy that more than one of them gives."], "rates_per_second": {"about": "At 25, 100, 250 and 400 °C, for crossing one copy of that saddle from the site that its barrier counts from, by transition-state theory with no tunnelling or recrossing. Every method takes r²SCAN+rVV10's prefactors, which treat the adatom alone, on a held slab, as a quantum harmonic oscillator. The prefactors haven't been checked against measurements, and an error of 0.1 eV in a barrier changes a rate 49-fold at 25 °C and 5.6-fold at 400 °C.", "hopping, in the easiest direction": {"prefactor": "3.4e12, 3.4e12, 3.4e12, 3.4e12 (from vibrations of 3.5, 4.1 and 5.3 THz at the site, and 3.8 and 6.0 THz across the saddle)", "r²SCAN+rVV10": "5.5e2, 5.1e4, 8.9e6, 1.6e8", "PBEsol": "4.8e-1, 1.8e2, 1.6e5, 6.9e6", "RPBE": "1.7e1, 3.1e3, 1.2e6, 3.3e7", "fastest_over_slowest": "1.1e3, 2.8e2, 55, 23"}}, "routes_in_r²SCAN+rVV10": {"barrier for hopping, in the easiest direction": "Routes of this height span the whole plane. On the corrected potential one of them has 1 move, of 2.4 Å, and advances by (0.0, -2.4) Å."}, "sites_and_saddles_in_r²SCAN+rVV10": {"lowest site": {"place": "a fourfold hollow", "nearest_neighbours_A": "4 Cu at 2.37", "height_over_the_clean_slab's_outermost_atom_A": 1.63, "most_displaced_atom_of_the_slab": "Cu, by 0.04 Å", "adatom's_Bader_charge_e": 0.03, "adatom's_Hirshfeld_moment_muB": 0.98, "cell's_moment_muB": 0.87, "change_in_the_work_function_eV": -0.23, "atoms_around_the_adatom_A": "Ni 0.00 0.00 0.00; Cu 1.23 1.24 -1.60; Cu 1.23 -1.24 -1.60; Cu -1.24 1.24 -1.60; Cu -1.24 -1.24 -1.60; Cu 0.00 0.00 -3.46; Cu 3.66 1.22 -1.63; Cu 3.66 -1.22 -1.63; Cu 1.22 3.67 -1.63; Cu 1.22 -3.67 -1.63; Cu -1.22 3.67 -1.63; Cu -3.67 1.22 -1.63; Cu -1.22 -3.67 -1.63; Cu -3.67 -1.22 -1.63"}, "saddle of the hop": {"energy_over_the_lowest_site_eV": 0.579, "place": "a bridge", "nearest_neighbours_A": "2 Cu at 2.28", "height_over_the_clean_slab's_outermost_atom_A": 1.84, "most_displaced_atom_of_the_slab": "Cu, by 0.07 Å", "adatom's_Bader_charge_e": 0.08, "adatom's_Hirshfeld_moment_muB": 1.1, "cell's_moment_muB": 1.01, "change_in_the_work_function_eV": -0.34, "adatom's_rough_share_of_the_motion_along_the_path": 0.92, "atoms_around_the_adatom_A": "Ni 0.00 0.00 0.00; Cu -1.26 0.01 -1.90; Cu 1.26 0.01 -1.90; Cu -1.21 -2.41 -1.78; Cu 1.21 -2.41 -1.78; Cu 1.21 2.42 -1.78; Cu -1.21 2.42 -1.78; Cu 0.00 -1.22 -3.68; Cu 0.00 1.24 -3.68; Cu 3.67 0.01 -1.84; Cu -3.67 0.01 -1.84"}, "saddle of the exchange, whose barrier isn't given": {"nearest_neighbours_A": "1 Cu at 2.24, 2 Cu at 2.31, 1 Cu at 2.62, 1 Cu at 2.63", "height_over_the_clean_slab's_outermost_atom_A": 1.46, "most_displaced_atom_of_the_slab": "Cu, by 1.96 Å, with its neighbours 1 Ni at 2.24, 1 Cu at 2.30, 1 Cu at 2.31, 2 Cu at 2.45 Å", "adatom's_Bader_charge_e": 0.02, "adatom's_Hirshfeld_moment_muB": 0.92, "cell's_moment_muB": 0.87, "change_in_the_work_function_eV": -0.08, "adatom's_rough_share_of_the_motion_along_the_path": 0.13, "atoms_around_the_adatom_A": "Ni 0.00 0.00 0.00; Cu -2.22 -0.01 -0.29; Cu 1.22 1.26 -1.50; Cu 1.22 -1.27 -1.49; Cu -1.18 2.02 -1.19; Cu -1.17 -2.03 -1.19; Cu -0.04 0.00 -3.22; Cu -2.42 -0.01 -3.16; Cu 2.42 -0.01 -3.28; Cu 1.05 3.66 -1.46; Cu 1.04 -3.67 -1.46; Cu 3.64 1.21 -1.48; Cu -0.02 2.44 -3.31; Cu 3.64 -1.22 -1.48; Cu -0.02 -2.45 -3.31"}, "end of the exchange": {"nearest_neighbours_A": "1 Cu at 2.35, 2 Cu at 2.41, 4 Cu at 2.45, 2 Cu at 2.46", "height_over_the_clean_slab's_outermost_atom_A": -0.07, "most_displaced_atom_of_the_slab": "Cu, by 2.31 Å, with its neighbours 1 Ni at 2.35, 2 Cu at 2.39, 1 Cu at 2.41 Å", "place": "in the place of the atom that it pushed out", "adatom's_Bader_charge_e": -0.11, "adatom's_Hirshfeld_moment_muB": 0.0, "change_in_the_work_function_eV": -0.19, "atoms_around_the_adatom_A": "Ni 0.00 0.00 0.00; Cu -1.14 1.14 1.70; Cu 0.01 -2.41 0.07; Cu 2.41 -0.01 0.08; Cu -2.45 -0.04 0.10; Cu 0.05 2.45 0.10; Cu 1.22 -1.22 -1.74; Cu -1.21 1.21 -1.76; Cu -1.22 -1.23 -1.75; Cu 1.23 1.22 -1.75; Cu -2.42 2.42 0.11; Cu -2.43 -2.47 0.08; Cu 2.48 2.43 0.08; Cu 2.45 -2.45 0.07; Cu 0.01 -0.01 -3.60"}}, "clean_surface": {"work_function_eV": {"r²SCAN+rVV10": 4.7, "PBEsol": 4.73, "RPBE": 4.38}, "top_layer's_d_band_centre_from_the_Fermi_level_eV": {"r²SCAN+rVV10": {"Cu": -2.59}}}, "free_atom": {"moment_muB": {"r²SCAN+rVV10": 2.0, "PBEsol": 2.0, "RPBE": 2.0}}, "run_times": ["r²SCAN+rVV10 relaxation of a bulk metal in the DFT code (1 atoms): 8 s on 8 vCPUs (AMD EPYC).", "r²SCAN+rVV10 relaxation of a clean slab (80 atoms): 342 s on 16 vCPUs (AMD EPYC).", "search for sites and paths on the learned potential PET-OMat-S v1.0.0 (81 atoms): 149 s on 8 vCPUs (AMD EPYC).", "r²SCAN+rVV10 single points that steer the search in the DFT code, 4 runs (81 atoms): 17 to 33 s each on one H100.", "search for sites and paths on the learned potential PET-MAD-S v1.6.0, corrected to the DFT points so far, 3 runs (81 atoms): 152 to 207 s each on 8 vCPUs (AMD EPYC).", "r²SCAN+rVV10 points that settle a minimum, and its search for lower states, in the DFT code, 2 runs (81 atoms): 50 to 64 s each on one H100.", "r²SCAN+rVV10 points that settle a saddle, and its search for lower states, in the DFT code, 2 runs (81 atoms): 82 to 111 s each on one H100.", "r²SCAN+rVV10 single point of a clean slab, with the search for lower states, in the DFT code (80 atoms): 729 s on 16 vCPUs (AMD EPYC).", "r²SCAN+rVV10 states of a free atom in the DFT code (1 atoms): 150 s on 8 vCPUs (AMD EPYC).", "r²SCAN+rVV10 single points for the adatom's vibrations in the DFT code, 2 runs (81 atoms): 74 to 76 s each on one H100.", "PBEsol relaxation of a bulk metal in the DFT code (1 atoms): 7 s on 8 vCPUs (AMD EPYC).", "PBEsol relaxation of a clean slab, 2 runs (80 atoms): 25 to 311 s each on 16 vCPUs (AMD EPYC).", "PBEsol single point of a clean slab, with the search for lower states, in the DFT code (80 atoms): 374 s on 16 vCPUs (AMD EPYC).", "PBEsol states of a free atom in the DFT code (1 atoms): 58 s on 8 vCPUs (AMD EPYC).", "PBEsol points that settle a minimum, and its search for lower states, in the DFT code (81 atoms): 42 s on one H100.", "PBEsol points that settle a saddle, and its search for lower states, in the DFT code, 2 runs (81 atoms): 53 to 73 s each on one H100.", "RPBE relaxation of a bulk metal in the DFT code (1 atoms): 6 s on 8 vCPUs (AMD EPYC).", "RPBE relaxation of a clean slab, 2 runs (80 atoms): 24 to 335 s each on 16 vCPUs (AMD EPYC).", "RPBE single point of a clean slab, with the search for lower states, in the DFT code (80 atoms): 317 s on 16 vCPUs (AMD EPYC).", "RPBE states of a free atom in the DFT code (1 atoms): 18 s on 8 vCPUs (AMD EPYC).", "RPBE points that settle a minimum, and its search for lower states, in the DFT code (81 atoms): 37 s on one H100.", "RPBE points that settle a saddle, and its search for lower states, in the DFT code, 2 runs (81 atoms): 59 to 68 s each on one H100."]}